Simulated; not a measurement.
{"formula": "BP4S3Br3", "space_group": "P2_1/m", "property": "effective masses", "method": {"name": "r²SCAN+rVV10 without spin–orbit coupling or phonons, as the bare bands' conductivity masses, averaged over each edge's carriers at 300 K", "program": "The DFT code and BoltzTraP2 26.3.1"}, "notes": ["A carrier's mass is the harmonic mean over directions.", "The distance to the next band is the least at one k-point, among the states within 0.1 eV of the edge.", "Coordinates of k are in the reciprocal axes of the conventional cell.", "The remaining notes are on the crystal's structure and ground state.", "In a crystal of molecules, the gap in r²SCAN+rVV10 was typically 35 to 45% narrower than by G₀W₀ in our tests."], "caution": "Some of these results are doubtful; see the notes after them.", "structure": {"cell": {"a": 6.26, "b": 10.548, "c": 8.838, "beta": 108.37}, "sites": [["B", "2e", 0.1819, 0.25, 0.2813], ["P", "2e", 0.1271, 0.25, 0.8371], ["P", "2e", 0.2481, 0.25, 0.5169], ["P", "4f", 0.4521, 0.1424, 0.8671], ["S", "2e", 0.9634, 0.25, 0.5897], ["S", "4f", 0.4326, 0.0946, 0.6321], ["Br", "2e", 0.4818, 0.25, 0.2418], ["Br", "4f", 0.0095, 0.0914, 0.2015]], "relaxed_in": "r²SCAN+rVV10", "starting_structure": "a calculated one from the Materials Project"}, "values": {"electron_mass_mₑ": 2.7, "electron_masses_by_direction_mₑ": {"at 3° from c": 1.6, "along b": 3.4, "at 3° from the normal to the bc plane": 5.7}, "electron_density_of_states_mass_mₑ": 4.1, "effective_density_of_conduction_states_at_300_K_per_cm3": 2.1e+20, "conduction_bottom_at": "near k = (0.29, 0, −0.6)", "distance_to_the_next_conduction_band_eV": 0.0, "hole_mass_mₑ": 3.1, "hole_masses_by_direction_mₑ": {"at 4° from the normal to the ab plane": 1.6, "along b": 5.4, "at 4° from a": 6.4}, "hole_density_of_states_mass_mₑ": 3.3, "effective_density_of_valence_states_at_300_K_per_cm3": 1.5e+20, "valence_top_at": "zone-boundary point k = (0, 0, 0.5)", "distance_to_the_next_valence_band_eV": 0.0}, "ground_state": {"method": "r²SCAN+rVV10", "program": "dft", "energy_above_hull_meV_per_atom": 9, "magnetic_order": "none"}, "notes_on_the_results": {"on_the_method": {"known_error": "We have no test on crystals of molecules or on bands as narrow as its holes', whose masses depend strongly on the functional, and whose real carriers often hop as small polarons."}}, "run_times": {"this_property": ["r²SCAN+rVV10 single point with band energies, 5 runs (22 atoms, 20 k-points): from 11 s (bands at 38 k-points) to 36 s (bands at 320 k-points) on 16 vCPUs (AMD EPYC), summing to 2.3 min.", "r²SCAN+rVV10 single point with band energies (22 atoms, 20 k-points, bands at 1 k-point): 10 s on 4 vCPUs (AMD EPYC).", "BoltzTraP2, band interpolation and Boltzmann transport (22 atoms, 8 bands, 522 irreducible k-points): 7 s on 4 vCPUs (AMD EPYC).", "Together these used 38 vCPU-minutes."]}}